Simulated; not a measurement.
{"formula": "YPS4", "space_group": "I4_1/acd", "property": "point defect", "of": {"defect": "F on S's site", "site": ["S", "32g", 0.0882, 0.1133, 0.0034]}, "method": {"name": "HSE06 supercell at one k-point, with the atoms held where r²SCAN left them after a search in PBEsol, and corrected for its size", "program": "VASP 6.6.1, with our DFT code for the band gap and the permittivities, and pydefect 0.10.1 for the correction"}, "notes": ["Charges from +1 to −1 were calculated, in a supercell of 48 atoms whose images lie 10.7 Å apart. There, at one mean-value k-point, away from Γ, VASP relaxed eleven defect structures with PBEsol, and then, with r²SCAN, the best at each charge that the defect held. A relaxation stops, often at its first step in the second functional, once it is predicted to gain under 4 meV more in the first or 8 meV in the second, and that gain is counted. One that runs out of steps may have up to 50 meV left. The size correction (after Kumagai and Oba) uses a static permittivity of 10.3 to 11.8 by axis. Of two sites it is on the one that is lowest at a charge of +1, by 0.28 eV in PBEsol. Its other charges were started only there, and on another site its levels may differ.", "Only the nearest neighbours are listed, so longer bonds may be left out.", "The remaining notes are on the crystal's structure and ground state.", "The gap in r²SCAN is typically 20 to 30% too narrow, by our tests."], "caution": "Some of these results are doubtful; see the notes after them.", "structure": {"origin_choice": 2, "cell": {"a": 10.74, "c": 19.095}, "sites": [["Y", "8a", 0, 0.25, 0.375], ["Y", "8b", 0, 0.25, 0.125], ["P", "16e", 0.0377, 0, 0.25], ["S", "32g", 0.0661, 0.0043, 0.8391], ["S", "32g", 0.0882, 0.1133, 0.0034]], "relaxed_in": "r²SCAN", "starting_structure": "a measured one from the Crystallography Open Database"}, "values": {"host_band_gap_eV": 3.21, "stable_charges": [1, -1], "transition_levels": [{"charges": "+1/-1", "above_valence_band_eV": 1.83, "below_conduction_band_eV": 1.38}]}, "ground_state": {"method": "r²SCAN", "program": "our DFT code", "energy_above_hull_meV_per_atom": 0, "magnetic_order": "none"}, "notes_on_the_results": {"notes": ["VASP then ran HSE06 on three of the defect's structures and on the perfect cell, with the atoms held. Those are the states that were stable in r²SCAN or might become so, and the hybrid hasn't tested any other charge. The valence-band top is the perfect cell's highest level, moved by r²SCAN's step from its k-point to the true top, and the gap of 3.2 eV is HSE06's by our DFT code.", "As the Fermi level rises through the gap, the defect's charge goes from +1 to −1. (+1/−1) lies 1.83 eV above the valence-band top and 1.38 eV below the conduction-band bottom. It takes more than one electron at once (negative U), and there the charge 0 lies 0.37 eV higher.", "Counting from the valence-band top, the study from r²SCAN's energies, in the same gap, has (+1/−1) at 1.74 eV.", "At a charge of +1, it has 1 P at 1.60 Å, where S had 1 P at 2.04 Å and 1 Y at 2.91 Å (of which 1 Y is now 3.65 Å away), and lies 0.8 Å off the site. At a charge of −1, it has 2 Y at 2.27 Å and 1 P at 2.67 Å, where S had 1 P at 2.04 Å and 1 Y at 2.91 Å, and lies 1.1 Å off the site.", "HSE06 often makes so wide a gap too narrow, by a few tenths of an eV or, in the widest, by over 2 eV, so levels may lie further from one edge or both than is given, and one just inside the true gap may be missed.", "The remaining notes are on the crystal's structure and ground state.", "Only estimates put some other structures of this formula higher, so one may still be lower. They rest on stored DFT results in our DFT code's r²SCAN+rVV10, shifted by a fit to the scale of our DFT code's r²SCAN. Only the shift depends on structures that a learned potential relaxed."], "on_the_method": {"known_error": "Twenty donors' levels were 0.13 eV from measured ones on average, but the eight deeper than 0.1 eV were 0.3 off and the worst 1.2."}}, "run_times": {"this_property": ["Our DFT code, r²SCAN single point (48 atoms, 16 k-points): 24 s on 4 vCPUs (Intel Xeon).", "Our DFT code, HSE06 single point with band energies (48 atoms, 2×2×2 k-mesh, bands at 2 k-points): 3.5 min on 32 vCPUs (Intel Xeon).", "Our DFT code, r²SCAN single point with band energies (48 atoms, 16 k-points, bands at 4 k-points): 15 s on 16 vCPUs (Intel Xeon).", "Our DFT code, r²SCAN DFPT Γ-point phonons, permittivity and Born charges with their ground state (48 atoms, 16 k-points, further k-points of its own for the field's response): 2.5 min on 16 vCPUs (AMD EPYC).", "pydefect, finite-size charge corrections, 12 runs: 2 to 3 s each on 4 vCPUs (AMD EPYC), summing to 32 s.", "Its runs, timed or not, include those on the perfect crystal, and the semilocal search for the defect's structures."]}}